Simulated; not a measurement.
{"formula": "Ag2PtI5", "space_group": "Cm", "property": "plasma frequency and Fermi velocity", "method": {"name": "r²SCAN+rVV10", "program": "The DFT code and BoltzTraP2 26.3.1", "known_error": "In our tests on 28 metals, its plasma frequencies missed the measured ones by 13% in the median and were mostly too high, most of all in the magnets Fe and FeSn, at 1.7 and 2.6 times the measured."}, "notes": ["BoltzTraP2 interpolated the bands from 1353 irreducible k-points. The sums over the Fermi surface are at 300 K, without spin–orbit coupling. The plasma frequency is Drude's, unscreened. All electrons are taken to have one mean free path λ, which isn't calculated. Correlations that make electrons heavier are left out."], "caution": "Some of these results are doubtful; see the notes after them.", "structure": {"cell": {"a": 12.966, "b": 5.94, "c": 9.17, "beta": 134.7}, "sites": [["Ag", "2a", 0, 0, 0], ["Ag", "2a", 0.3822, 0, 0.2094], ["Pt", "2a", 0.5981, 0, 0.8056], ["I", "2a", 0.0969, 0, 0.7975], ["I", "2a", 0.3172, 0, 0.4569], ["I", "2a", 0.5244, 0, 0.015], ["I", "2a", 0.6774, 0, 0.6057], ["I", "2a", 0.8762, 0, 0.1654]], "relaxed_in": "r²SCAN+rVV10", "starting_structure": "a calculated one from the Alexandria database"}, "values": {"plasma_frequency_eV": 2.37, "rms_fermi_velocity_1e5_m_per_s": 7.91, "resistivity_times_mean_free_path_1e-16_ohm_m2": 78.4, "lowest_plasma_frequency_eV": 0.27, "highest_plasma_frequency_eV": 4.09, "resistivity_times_mean_free_path_along_best_axis_1e-16_ohm_m2": 26.7, "resistivity_times_mean_free_path_along_worst_axis_1e-16_ohm_m2": null}, "ground_state": {"method": "r²SCAN+rVV10", "program": "dft", "energy_above_hull_meV_per_atom": 27, "magnetic_order": "none"}, "notes_on_the_results": {"notes": ["The plasma frequency is 4.09 eV along b, 0.28 at 2° from the normal to the ab plane and 0.27 at 2° from a, with a root mean square of 2.37. On their own k-mesh, these sums have 0.11 states per eV and atom at the Fermi level.", "The resistivity times λ is 26.7 × 10⁻¹⁶ Ω m² along b, 2000 at 16° from the normal to the bc plane and 3100 at 16° from c, with a harmonic mean of 78.4. A product of over 999 isn't given as a value, since it is only rough, and the k-mesh's noise can make it far too low.", "Its free electrons move almost only along one direction. Such a metal often opens a gap by a Peierls distortion, which needs a larger cell or less symmetry than the relaxation allows.", "The remaining notes are on the crystal's structure and ground state.", "The crystal's relaxation began in space group P1 with 8 atoms in the primitive cell, and ended within 0.03 Å of the higher symmetry of space group Cm.", "In our runs, under 1% of the halogen-rich crystals that began from a measured structure were metals without moments. So the real crystal may distort, split its valences or take moments, and have a gap, though HSE06 seldom opened one in such a metal's own structure."]}, "run_times": {"this_property": ["r²SCAN+rVV10 single point with band energies, 5 runs (8 atoms, 210 k-points): from 46 s (bands at 320 k-points) to 2.0 min (bands at 1,353 k-points) on 16 vCPUs (Intel Xeon), summing to 5.5 min.", "BoltzTraP2, band interpolation and Boltzmann transport, 3 runs (8 atoms, 3 bands): from 4 s (170 irreducible k-points) to 7 s (1,353 irreducible k-points) on 4 vCPUs (AMD EPYC), summing to 15 s.", "Together these used 88 vCPU-minutes."]}}